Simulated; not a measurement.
{"formula": "Sr3GeO", "space_group": "Pnma", "property": "quasiparticle band gap", "method": {"name": "G₀W₀ from r²SCAN, without phonons or spin–orbit coupling, but for the values that name the coupling", "program": "dft", "known_error": "In our tests on 25 oxides such as SnO₂, CaO and LaAlO₃, G₀W₀ from r²SCAN missed 12 measured band gaps by 0.4 eV on average, either way, and lay 0.3 above 13 edges of absorption."}, "notes": ["For the gap with spin–orbit coupling, each band edge is moved as the coupling moves it in r²SCAN.", "The DFT code gives the quasiparticle levels, and our own scripts extrapolate them in plane waves and k-points and interpolate them onto a denser mesh of k-points."], "values": {"band_gap_eV": 0.99, "gap_type": "direct", "valence_top_at": "Γ", "conduction_bottom_at": "Γ", "least_direct_gap_eV": 0.99, "numerical_error_eV": 0.06, "quasiparticle_weight_at_valence_top": 0.74, "quasiparticle_weight_at_conduction_bottom": 0.75, "gap_between_the_same_states_in_r²SCAN_eV": 0.56, "gap_between_the_same_states_with_bare_exchange_eV": 4.7, "band_gap_with_spin_orbit_eV": 0.96, "least_direct_gap_with_spin_orbit_eV": 0.96}, "structure": {"cell": {"a": 7.109, "b": 10.06, "c": 7.109}, "sites": [["Sr", "4c", 0.0073, 0.25, 0.0575], ["Sr", "8d", 0.2234, 0.0298, 0.7231], ["Ge", "4c", 0.4804, 0.25, -0.0045], ["O", "4a", 0, 0, 0]], "relaxed_in": "r²SCAN+rVV10", "starting_structure": "a measured one from the Crystallography Open Database"}, "ground_state": {"method": "r²SCAN+rVV10", "program": "dft", "energy_above_hull_meV_per_atom": 0, "band_gap_eV": 0.54, "magnetic_order": "none"}, "notes_on_the_results": {"notes": ["G₀W₀ starts from r²SCAN without rVV10, whose gap on this structure is 0.56 eV.", "On 72 k-points, with the screening and the empty bands cut off at 100 eV, G₀W₀'s gap is an unconverged 0.87 eV. Extrapolating the mesh, from 18 and 72 points, changes that by +0.03 eV. Extrapolating the basis, by runs with harder PAW files and cutoffs of up to 260 eV on a coarser mesh, and by a remainder that is fitted to higher cutoffs in small cells, changes it by +0.10 eV. The numerical error is about ±0.06 eV, mostly from the basis."]}, "run_times": {"this_property": ["G₀W₀@r²SCAN quasiparticle energies with their ground state, 3 runs (20 atoms): from 34 s (2 k-points, 1,255 bands, 100 eV screening cutoff) to 88 s (2 k-points, 1,342 bands, 105 eV screening cutoff) on 4 vCPUs (AMD EPYC), summing to 3.2 min.", "G₀W₀@r²SCAN quasiparticle energies with their ground state, 3 runs (20 atoms): from 31 s (8 k-points, 1,255 bands, 100 eV screening cutoff) to 3.1 min (2 k-points, 2,547 bands, 165 eV screening cutoff) on 16 vCPUs (AMD EPYC), summing to 4.7 min.", "G₀W₀@r²SCAN quasiparticle energies with their ground state, 2 runs (20 atoms): 3.9 min (2 k-points, 4,940 bands, 260 eV screening cutoff) and 5.0 min (72 k-points, 1,255 bands, 100 eV screening cutoff) on 60 vCPUs (Intel Xeon).", "r²SCAN+rVV10 single point with band energies, 2 runs (20 atoms, 54 k-points): 8 s (bands at 6 k-points) and 12 s (bands at 14 k-points) on 16 vCPUs (AMD EPYC).", "r²SCAN single point, 2 runs (20 atoms): 15 s (24 k-points) and 24 s (72 k-points) on 4 vCPUs (AMD EPYC).", "r²SCAN single point with band energies (20 atoms, 54 k-points, bands at 74 k-points): 22 s on 16 vCPUs (AMD EPYC).", "r²SCAN single point with band energies (20 atoms, 54 k-points, bands at 5 k-points): 21 s on 4 vCPUs (AMD EPYC).", "r²SCAN+SOC single point with band energies (20 atoms, 36 k-points, with a search for the band edges over many further k-points): 2.0 min on 16 vCPUs (AMD EPYC).", "Together these used 11 vCPU-hours."]}}